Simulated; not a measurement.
{"material": "Pm-3m HoTl(110) on Pm-3m RuAl(110)", "family": "joints between two conductors", "design": {"substrate": "RuAl", "film": "HoTl", "fit": 1}, "method": "One abrupt interface between two stoichiometric slabs in vacuum, at 0 K, with the film strained to the substrate. Indices are on the axes of each space group's standard setting. Each crystal was relaxed beforehand in r²SCAN+rVV10 in VASP. The learned potential PET-MAD ranked its faces and endings, and with D3 chose the arrangement, and but for magnetic metals and some other magnets set the film's thinning and inner displacements and each slab's far face, which DFT holds as they are. r²SCAN+rVV10 in our DFT code (PAW, 480 eV, dipole correction) relaxed up to 6 Å on each side of the interface, and the same atoms of each slab alone, for up to three pairs of endings. The values are those of the pair with the highest work of separation less the cost of its two cuts, which is the potential's less what the bare slabs gain in DFT.", "check_against_measurements": {"summary": "The works were compared with published values for 30 pairs. The 6 pairs of solid elements, whose values rest on estimated surface energies, were 0.27 J/m² off (root mean square), but the 24 of a metal on a carbide, nitride or boride, mostly measured as liquid drops and then raised by 28% (the median by which the solid metals' calculated surface energies exceed their liquids' measured surface tensions), were 1.3 J/m² too high on average, and their differences hardly beat predicting none (1.15 against 1.26 J/m²). The work functions of 41 faces, nearly all of elements, were 0.31 eV off, and 0.11 eV too low on average. Works between other compounds, and the distance, are unchecked. About a fifth of the library was added after this comparison: most of its magnets, ordered alloys and semimetals, every crystal of over 24 atoms, and those with Pr, Nd or a noble gas.", "properties": {"work of separation": {"bar": "missed, with an error in a change of 1.18 J/m², against a bar of 0.45 and 1.44 for predicting no change", "least_change_taken_as_resolved": "1.45 J/m²"}, "contact potential": {"bar": "missed, with an error in a change of 0.41 eV, against a bar of 0.30 and 0.82 for predicting no change", "least_change_taken_as_resolved": "0.45 eV"}}}, "known_limit": "Where our DFT code holds a lanthanide's 4f shell in the core, it uses pslibrary's PAW files with an added f projector. That projector was set by agreement with VASP, so a repeat in VASP isn't wholly independent.", "warnings": ["The 4f electrons of Ho are held in the core, as for a trivalent atom, by pslibrary's PAW files with an added f projector that was set by agreement with VASP.", "Nothing tests how far the two crystals would react in time, or whether this interface could be grown. Other faces, endings or oxygen contents can give very different values."], "substrate": {"formula": "RuAl", "space_group": "Pm-3m", "lattice_lengths_A": [2.979, 2.979, 2.979], "face": "(110)", "cells_in_the_ending": 1, "outer_planes_before_relaxing": "RuAl, RuAl at 2.1 Å", "on_the_relaxed_bare_face": "each element's outermost atom lies at a depth of 0.0 Å for Ru and 0.0 Å for Al", "bare_work_function_eV": 4.83}, "film": {"formula": "HoTl", "space_group": "Pm-3m", "lattice_lengths_A": [3.731, 3.731, 3.731], "face": "(110)", "cells_in_the_ending": 1, "outer_planes_before_relaxing": "HoTl, HoTl at 2.6 Å", "on_the_relaxed_bare_face": "each element's outermost atom lies at a depth of 0.0 Å for Tl and 0.1 Å for Ho", "note": "The lattice lengths are the unstrained crystal's, and the bare levels the strained film's.", "bare_work_function_eV": 3.85}, "fit": "2 cells of HoTl(110) on 3 of RuAl(110), with [1-10] along [1-11], in 37.6 Å² and 56 atoms; the film is strained by −2.2% and −2.2% in the plane and +2.5% along its normal", "values": {"work_of_separation_J_per_m2": 3.24, "shortest_distance_across_A": 2.72, "contact_potential_eV": -0.98}, "standard_errors": {}, "definitions": {"work_of_separation_J_per_m2": "The energy to part the interface into two relaxed slabs, with the film still strained.", "shortest_distance_across_A": "The shortest distance between an atom of the substrate and one of the film.", "contact_potential_eV": "The film's work function less the substrate's, on the bare faces that join."}, "search": ["the learned potential PET-MAD, with D3's dispersion, relaxed 32 placings, and has a work of separation of 3.20 J/m² for this one", "RuAl ends, before relaxing and in one cell of its face, in RuAl, RuAl at 2.1 Å", "HoTl ends, before relaxing and in one cell of its face, in HoTl, HoTl at 2.6 Å", "the potential has no spin, and was given Y in place of Ho"], "other_endings": [], "bonding": "shortest distance across 2.72 Å (Ho–Ru, the film's atom first); contacts within 1.17 times their covalent radii and 0.7 Å of both atoms' shortest: Ho–Ru 10.6 per nm² at 2.72–3.49 Å, Ho–Al 8.0 per nm² at 2.79–3.19 Å, Tl–Al 5.3 per nm² at 2.87–2.88 Å, Tl–Ru 10.6 per nm² at 2.92–2.96 Å", "structure": {"cell_A": [[2.979, 4.212, 0.0], [-5.957, 4.212, 0.0], [0.0, 0.0, 38.4]], "symbols": "Ru Al Ru Al Ru Al Ru Al Ru Al Ru Al Ru Al Ru Al Ru Al Ru Al Ru Al Ru Al Ru Al Ru Al Ru Al Ru Al Ru Al Ru Al Ho Tl Ho Tl Ho Tl Ho Tl Ho Tl Ho Tl Ho Tl Ho Tl Ho Tl Ho Tl", "substrate_atoms": 36, "positions_from_the_learned_potential_A": [[-2.98, 6.32, 7.16], [-1.49, 4.21, 7.19], [-2.98, 4.21, 9.26], [-1.49, 6.31, 9.23], [-2.98, 6.32, 11.33], [-1.49, 4.21, 11.35], [-2.98, 4.21, 13.45], [-1.5, 6.32, 13.42], [-2.98, 6.32, 15.53], [-1.47, 4.22, 15.56], [-2.91, 4.19, 17.74], [-1.47, 6.37, 17.53], [0.0, 2.1, 7.16], [-4.46, 4.21, 7.19], [-2.98, 8.42, 9.26], [-4.47, 6.31, 9.23], [0.0, 2.1, 11.33], [-4.47, 4.21, 11.35], [-5.96, 4.21, 13.45], [-4.46, 6.32, 13.42], [0.02, 2.1, 15.5], [-4.47, 4.21, 15.58], [2.91, 4.23, 17.74], [-4.48, 6.27, 17.54], [0.0, 6.32, 7.16], [1.49, 4.21, 7.19], [0.0, 4.21, 9.26], [-1.49, 2.1, 9.23], [0.0, 6.32, 11.33], [1.49, 4.21, 11.35], [0.0, 4.21, 13.44], [-1.49, 2.11, 13.42], [-0.02, 6.32, 15.49], [1.47, 4.21, 15.56], [0.0, 4.21, 17.81], [-1.49, 2.11, 17.41], [-1.68, 1.83, 31.15], [-1.68, 4.99, 31.24], [-0.19, 3.94, 28.37], [-3.16, 2.89, 28.4], [-1.68, 1.82, 25.65], [-1.68, 4.98, 25.65], [-0.04, 4.13, 22.92], [-3.02, 3.11, 22.99], [-1.5, 2.11, 20.25], [-1.48, 5.19, 20.11], [-4.66, 3.94, 31.15], [1.3, 2.89, 31.24], [-3.17, 6.04, 28.37], [-0.19, 0.78, 28.4], [-4.66, 3.93, 25.65], [1.3, 2.88, 25.65], [-3.02, 6.24, 22.74], [-0.01, 0.97, 22.98], [-4.48, 4.22, 20.0], [1.47, 3.25, 20.11]], "relaxed_positions_A": [[-2.98, 6.32, 7.16], [-1.49, 4.21, 7.19], [-2.98, 4.21, 9.26], [-1.49, 6.31, 9.23], [-2.98, 6.32, 11.33], [-1.49, 4.21, 11.35], [-2.98, 4.21, 13.48], [-1.5, 6.32, 13.43], [-2.98, 6.31, 15.57], [-1.46, 4.21, 15.59], [-2.89, 4.18, 17.79], [-1.45, 6.37, 17.57], [0.0, 2.1, 7.16], [-4.46, 4.21, 7.19], [-2.98, 8.42, 9.26], [-4.47, 6.31, 9.23], [0.0, 2.1, 11.33], [-4.47, 4.21, 11.35], [-5.95, 4.21, 13.48], [-4.45, 6.32, 13.43], [0.03, 2.1, 15.51], [-4.47, 4.21, 15.63], [2.89, 4.23, 17.79], [-4.5, 6.26, 17.57], [0.0, 6.32, 7.16], [1.49, 4.21, 7.19], [0.0, 4.21, 9.26], [-1.49, 2.1, 9.23], [0.0, 6.32, 11.33], [1.49, 4.21, 11.35], [0.0, 4.21, 13.46], [-1.49, 2.1, 13.42], [-0.02, 6.32, 15.51], [1.46, 4.21, 15.59], [-0.0, 4.21, 17.87], [-1.49, 2.1, 17.4], [-1.52, 2.07, 31.12], [-1.52, 5.23, 31.21], [-0.03, 4.17, 28.33], [-3.0, 3.12, 28.37], [-1.52, 2.06, 25.61], [-1.52, 5.22, 25.61], [-0.02, 4.16, 22.88], [-3.01, 3.13, 22.95], [-1.5, 2.08, 20.19], [-1.49, 5.16, 20.19], [-4.5, 4.17, 31.12], [1.46, 3.12, 31.21], [-3.01, 6.28, 28.33], [-0.03, 1.02, 28.37], [-4.5, 4.17, 25.61], [1.46, 3.11, 25.61], [-3.01, 6.27, 22.78], [-0.02, 0.99, 22.95], [-4.47, 4.19, 20.01], [1.47, 3.23, 20.19]], "largest_force_eV_per_A": 0.017}, "run_times": ["structure search with the learned potential PET-MAD and D3 (56 atoms): 98 s on 16 vCPUs (AMD EPYC).", "r²SCAN+rVV10 relaxation of a slab in our DFT code, 3 runs (20 to 56 atoms): 38 to 128 s each on 16 vCPUs (AMD EPYC).", "r²SCAN+rVV10 single point of a slab in our DFT code, 3 runs (20 to 56 atoms): 22 to 130 s each on 16 vCPUs (AMD EPYC, Intel Xeon)."]}